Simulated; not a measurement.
{"formula": "Ca2NiPd3Sn4", "space_group": "P-4m2", "property": "orbital make-up of the electronic states", "method": {"name": "r²SCAN, with Löwdin's projections of the states", "program": "our DFT code", "known_error": "In our tests on 61 crystals, our DFT code and VASP agreed within 0.05 eV on a centre and 1 point on a share nine times in ten, but another choice of orbitals often changes a share by 10 to 60% of itself, and typically moves a centre by 0.1 eV, or by 0.3 for an early metal's d and 0.7 for a metal's p."}, "notes": ["Our DFT code projects the states on free atoms' orbitals, made orthogonal by Löwdin's method, and our own script averages over energy, so counts and shares are approximate.", "A shell's centre is the mean energy of the middle 80% of its filled states, over all its element's atoms, and its marks are the means around their 10% and 90% points. Its count includes its share of the bonds, so a formally empty shell has one too.", "Energies are from the Fermi level, and states are counted down to −12 eV, or −17 for Sn 5s and Sn 5p. A shell may have gaps between its marks, so its centre is a mean and needn't be a level. Weight in a distant band can pull a mark far out, and the centre too.", "Densities of states are of both spins, and are converged to about 5%, except beside narrow peaks and in dips. Those at the Fermi level are averaged over about 0.1 eV, so beside a steep edge they take in its tail.", "The rest of the states lies in shells that aren't named, such as most elements' outer s, or in no orbital, as between the atoms. Most metals' empty p shells aren't projected on, so their neighbours' counts and shares take in part of that weight.", "The empty d shell of Ca is projected on for the shares, and not for the counts.", "The d shell of Ca is wide enough to take in part of the neighbours' states, so its weight at the Fermi level can be too high.", "These states are calculated without spin–orbit coupling, which would split Sn 5p."], "values": {"filled_shells": {"Ni 3d": {"electrons_per_atom": 9.0, "centre_eV": -1.59, "lower_mark_eV": -2.5, "upper_mark_eV": -0.7}, "Pd 4d": {"electrons_per_atom": 9.4, "centre_eV": -3.47, "lower_mark_eV": -4.7, "upper_mark_eV": -2.0}, "Sn 5s": {"electrons_per_atom": 1.5, "centre_eV": -7.65, "lower_mark_eV": -9.6, "upper_mark_eV": -2.3}, "Sn 5p": {"electrons_per_atom": 3.0, "centre_eV": -2.94, "lower_mark_eV": -5.8, "upper_mark_eV": -0.5}}, "states_at_the_fermi_level_per_eV_per_atom": 0.47, "mean_states_per_eV_per_atom_in_ranges_from_the_fermi_level": {"−1.5 to 0 eV": 0.67, "−0.3 to 0 eV": 0.51, "0 to 0.3 eV": 0.43, "0 to 1.5 eV": 0.4}, "shares_at_the_fermi_level_percent": {"Sn 5p": 42, "Ca 3d": 15, "Ni 3d": 15, "Pd 4d": 15, "Sn 5s": 5, "the rest": 8}, "states_at_the_fermi_level_per_eV_per_atom_of_its_element": {"Ca 3d": 0.36, "Ni 3d": 0.69, "Pd 4d": 0.23, "Sn 5s": 0.053, "Sn 5p": 0.49}}, "structure": {"cell": {"a": 4.473, "c": 10.876}, "sites": [["Ca", "2g", 0, 0.5, 0.2395], ["Ni", "1a", 0, 0, 0], ["Pd", "1b", 0.5, 0.5, 0], ["Pd", "2g", 0, 0.5, 0.6389], ["Sn", "1c", 0.5, 0.5, 0.5], ["Sn", "1d", 0, 0, 0.5], ["Sn", "2g", 0, 0.5, 0.8802]], "relaxed_in": "r²SCAN", "starting_structure": "a calculated one from the Alexandria database"}, "ground_state": {"method": "r²SCAN", "program": "our DFT code", "energy_above_hull_meV_per_atom": 47, "magnetic_order": "none"}, "notes_on_the_results": {"notes": ["Within 1.5 eV of the Fermi level the density of states, per eV and atom and averaged over about 0.1 eV, is highest (1.20) at −1.40 eV. It stays above half of that from −2.23 to −1.07 eV, which reaches beyond those 1.5 eV. Within 1.5 eV of the Fermi level it is lowest (0.32) at the upper end of that range."]}, "run_times": {"this_property": ["Our DFT code, r²SCAN single point with density of states, 2 runs (10 atoms, 256 k-points, 1,350-point k-mesh for the density of states): 29 to 39 s each on 16 vCPUs (AMD EPYC).", "Of these, the runs added for the analysis of the shells (methods run: r²SCAN) used 7.7 vCPU-minutes.", "Of these, the runs added for the analysis of the Fermi level (methods run: r²SCAN) used 10 vCPU-minutes.", "A calculation may also rest on runs that weren't added for it."]}}